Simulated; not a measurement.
{"formula": "FeRuO4", "space_group": "I4_1md", "property": "magnetic ground state among collinear orders", "method": {"name": "r²SCAN+U (U = 2.5 eV on Fe)", "program": "dft", "known_error": "On oxides and halides with a U in our tests, it told rightly whether a magnet has a net moment or is an antiferromagnet in 158 of 184, missed measured ordered moments by 0.3 μB on average, and gave an order to 10 of 11 that really have none. Its competing phases and elements may have used one too. Put on one zero, their energies agreed within 0.13 meV per atom in nine of ten, but about one magnetic run in fifty ended in another state."}, "notes": ["The moments are spins alone, and a site's is that within a sphere whose radius is about 0.4 of its atom's shortest bond. That holds only a third to three quarters of a 4d or 5d ion's spin.", "A label such as O1 counts that element's sites, in the structure's order."], "caution": "Some of these results are doubtful; see the notes after them.", "values": {"magnetic_order": "antiferromagnetic", "kind_of_order_is_decided_in_this_method": true, "net_moment_μB_per_formula_unit": 0.0, "site_moments_μB": {"Fe": [3.89, -3.89], "Ru": [1.34, -1.34], "O1": [0.16, -0.16], "O2": [0.12, -0.12]}, "list_of_orders": [{"order": "the ground state's order (spins opposed in none of the Fe–Ru pairs at 2.99 Å, none at 3.10 Å and all at 3.54 Å)", "energy_meV_per_magnetic_atom": -47}, {"order": "spins opposed in none of the Fe–Ru pairs at 2.99 Å, all at 3.10 Å and 3/4 at 3.54 Å", "energy_meV_per_magnetic_atom": -8.5}, {"order": "spins opposed in all of the Fe–Ru pairs at 2.99 Å, none at 3.10 Å and 1/4 at 3.54 Å", "energy_meV_per_magnetic_atom": -7.0}, {"order": "spins opposed in all of the Fe–Ru pairs at 2.99 Å, all at 3.10 Å and half at 3.54 Å", "energy_meV_per_magnetic_atom": -5.0}, {"order": "Fe opposed to Ru (spins opposed in all of the Fe–Ru pairs at 2.99 Å, all at 3.10 Å and all at 3.54 Å)", "energy_meV_per_magnetic_atom": 0}]}, "structure": {"cell": {"a": 6.468, "c": 6.033}, "sites": [["Fe", "4a", 0, 0, 0], ["Ru", "4a", 0, 0, 0.4877], ["O", "8b", 0, 0.1981, 0.2525], ["O", "8b", 0, 0.1974, 0.7339]], "relaxed_in": "r²SCAN+U (U = 2.5 eV on Fe)", "starting_structure": "a calculated one from the Alexandria database"}, "ground_state": {"method": "r²SCAN+U", "program": "dft", "energy_above_hull_meV_per_atom": 0}, "notes_on_the_results": {"notes": ["By their coarse meshes of k-points, the list's energies can be several meV off.", "Spins are parallel out to 3.09 Å, and opposed in all of the Fe–Ru pairs at 3.54 Å and in all of the Fe–Fe pairs at 3.57 Å. The spins form alternating (110) layers, 2.3 Å apart.", "This is the lowest state found from 14 collinear starts. The list's distances and energies, per Fe or Ru atom, are from rougher runs with fewer k-points, on the structure relaxed from parallel spins. With the two compared states relaxed and with the full k-points, this state lies 58 meV per Fe or Ru atom below the state that parallel spins led to. Some spins of a parallel start turned over by themselves, so there is no relaxed parallel state to compare with. One of the rougher runs did end with its spins parallel on Fe and Ru with the smaller Ru opposed, at +21 on the list's scale. The list leaves out further states, from +4.6 up. In the list, the state at 0 is a metal.", "The electrons with a U may settle in several states, and this is the lowest that a search found in this cell.", "The crystal has moments on Ru, which has no U, and in our tests on such compounds the gap in r²SCAN+U was typically a third of HSE06's.", "The ground state leaves out spin–orbit coupling, which is strong on Ru, and can change or remove the moments, and with them the order and any gap."]}}